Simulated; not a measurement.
{"formula": "Bi6MnTe10", "space_group": "R-3m", "property": "band gap and magnetic moments under pressure", "method": {"name": "r²SCAN+rVV10, from cells of slightly less and more volume with the shape and atoms relaxed, at 0 K", "program": "dft", "known_error": "In our tests of r²SCAN on nine mostly stiff crystals without moments, the gap's dE/d ln V was on average 1.0 eV from the measured one and its dE/dP 7 meV per GPa, though a soft crystal's error per GPa can be many times that, and those tests say nothing of a magnet's slopes."}, "notes": ["Its molecules, chains or layers are only weakly bound to one another, so the modulus, and any slope per GPa, is rough.", "The remaining notes are on the crystal's structure and ground state.", "The ground state's band edges weren't searched for again with spin–orbit coupling, so its gap with that may be too wide. The ground state's two gaps alone don't show whether spin–orbit coupling has inverted the bands.", "Without spin–orbit coupling, the gap in r²SCAN+rVV10 of a compound of Pb, Bi or Po can be far wider than the real one, as it is in PbTe and Bi₂Te₃.", "With spin–orbit coupling a gap in r²SCAN+rVV10 is usually too narrow, unless the bands are inverted, so it needn't be nearer the real one than the gap without.", "r²SCAN+rVV10 can choose the wrong magnetic order, or give one to a crystal that really has none."], "caution": "Some of these results are doubtful; see the notes after them.", "structure": {"cell": {"a": 4.361, "c": 104.449}, "sites": [["Bi", "6c", 0, 0, 0.2368], ["Bi", "6c", 0, 0, 0.2984], ["Bi", "6c", 0, 0, 0.4692], ["Mn", "3a", 0, 0, 0], ["Te", "6c", 0, 0, 0.0513], ["Te", "6c", 0, 0, 0.1162], ["Te", "6c", 0, 0, 0.181], ["Te", "6c", 0, 0, 0.348], ["Te", "6c", 0, 0, 0.4133]], "relaxed_in": "r²SCAN+rVV10", "starting_structure": "a guess, made by putting other elements into another crystal's structure, and relaxing or resizing it with learned potentials"}, "values": {"gap_slope_with_pressure_meV_per_GPa": -120, "gap_slope_with_log_volume_eV": 3.5, "least_direct_gap_slope_with_log_volume_eV": 3.34, "log_moment_slope_with_log_volume": -0.01, "hydrostatic_bulk_modulus_GPa": 29.2}, "ground_state": {"method": "r²SCAN+rVV10", "program": "dft", "energy_above_hull_meV_per_atom": 4, "band_gap_eV": 0.76, "band_gap_with_spin_orbit_eV": 0.05, "magnetic_order": "ferromagnetic", "kind_of_order_is_decided_in_this_method": false}, "notes_on_the_results": {"notes": ["With 2% less and more volume (steps of 0.02 in ln V), and the shape and atoms relaxed, in the same magnetic order, the pressure changes by +0.65 and −0.52 GPa, which is a bulk modulus of 29.2 GPa. Each 1% of volume changes a by 0.19% and c by 0.63%.", "The r²SCAN+rVV10 gap changes by −69 meV when squeezed and by +71 meV when stretched, so dE/d ln V is 3.50 eV and dE/dP is −119.9 meV per GPa.", "The least direct gap changes by −66 meV when squeezed and by +68 meV when stretched, so its dE/d ln V is 3.34 eV and its dE/dP is −114.3 meV per GPa.", "The integral of the spin density's size, which is 0.30 μB per atom, changes by +0.02% when squeezed and by −0.02% when stretched, so d ln m/d ln V is −0.01. The net moment doesn't change.", "Spin–orbit coupling more than halves the gap in r²SCAN+rVV10, so these values, which leave it out, may be far off.", "The remaining notes are on the crystal's structure and ground state.", "The magnetic order is undecided, since the lowest states are too close to rank with confidence."]}, "run_times": {"this_property": ["r²SCAN+rVV10 relaxation in a fixed cell, 7 runs (17 atoms, 100 k-points, spin-polarised): from 20 s (1 step) to 60 s (6 steps) on 16 vCPUs (AMD EPYC), summing to 4.2 min.", "r²SCAN+rVV10 single point with band energies, 3 runs (17 atoms, 100 k-points, bands at 16 k-points, spin-polarised): 21 to 24 s each on 16 vCPUs (AMD EPYC), summing to 68 s.", "Together these used 86 vCPU-minutes."]}}